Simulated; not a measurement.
{"formula": "BaSiAs2", "space_group": "I-42d", "property": "band gap under pressure", "method": {"name": "r²SCAN+rVV10, from cells of slightly less and more volume with the shape and atoms relaxed, at 0 K", "program": "dft", "known_error": "In our tests of r²SCAN on nine mostly stiff crystals without moments, the gap's dE/d ln V was on average 1.0 eV from the measured one and its dE/dP 7 meV per GPa, though a soft crystal's error per GPa can be many times that."}, "caution": "The crystal's structure or ground state is in some doubt; see the notes after the results.", "values": {"gap_slope_with_pressure_meV_per_GPa": -103, "gap_slope_with_log_volume_eV": 4.88, "least_direct_gap_slope_with_log_volume_eV": 4.88, "hydrostatic_bulk_modulus_GPa": 47.3}, "structure": {"cell": {"a": 7.331, "c": 7.954}, "sites": [["Ba", "4a", 0, 0, 0], ["Si", "4b", 0, 0, 0.5], ["As", "8d", 0.3483, 0.25, 0.125]], "relaxed_in": "r²SCAN+rVV10", "starting_structure": "a calculated one from the Alexandria database"}, "ground_state": {"method": "r²SCAN+rVV10", "program": "dft", "energy_above_hull_meV_per_atom": 23, "band_gap_eV": 0.77, "magnetic_order": "none"}, "notes_on_the_results": {"notes": ["With 2% less and more volume (steps of 0.02 in ln V), and the shape and atoms relaxed, the pressure changes by +0.98 and −0.91 GPa, which is a bulk modulus of 47.3 GPa. Each 1% of volume changes a by 0.17% and c by 0.66%.", "The r²SCAN+rVV10 gap changes by −99 meV when squeezed and by +96 meV when stretched, so dE/d ln V is 4.88 eV and dE/dP is −103.3 meV per GPa.", "The gap stays direct, so the least direct gap has nearly the same slope.", "The remaining notes are on the crystal's structure and ground state.", "The crystal lies 23 meV per atom above another structure of this formula, one from Alexandria in space group C2/c.", "At its size, the gap in r²SCAN+rVV10 is typically 20 to 40% too narrow, by our tests, and can be under half the real one."]}, "run_times": {"this_property": ["r²SCAN+rVV10 relaxation in a fixed cell, 5 runs (8 atoms, 192 k-points): from 6 s (1 step) to 13 s (3 steps) on 16 vCPUs, summing to 43 s.", "r²SCAN+rVV10 single point with band energies, 3 runs (8 atoms, 5×5×5 k-mesh, bands at 37 k-points): 13 to 15 s each on 4 vCPUs (AMD EPYC), summing to 42 s.", "Together these used 14 vCPU-minutes."]}}